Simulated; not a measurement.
{"formula": "Rb4CuCd3F12", "space_group": "I4/mmm", "property": "magnetic ordering temperature, exchange couplings and magnons", "method": {"name": "r²SCAN+U (U = 3 eV on Cu) fit to collinear orders' energies, with a classical Monte Carlo", "program": "The DFT code and UppASD 6.0.2", "known_error": "Our tests had too few crystals with such spins to give its error."}, "notes": ["These values belong to the calculated collinear order, which may well not be the real one, and another order would have others.", "The couplings are from the energies of collinear orders, with the relaxed crystal held. 6 runs were made, in cells of up to 40 atoms. The k-meshes have 18 to 27 points.", "The Curie–Weiss temperature is much rougher than an ordering temperature, and can have the wrong sign where couplings compete.", "With the same couplings, quantum spins S would have mean-field and Curie–Weiss temperatures (S + 1)/S times as large as these classical ones.", "With a U the couplings and magnons may still be too strong. Classical spins order too low, which can hide that in the temperature.", "The remaining notes are on the crystal's structure and ground state.", "In our tests on five chlorides and bromides, the gap in r²SCAN with a U was up to 1.5 eV too narrow. We have tested no fluoride, whose gap may be several eV too narrow.", "r²SCAN+U can choose the wrong magnetic order, or give one to a crystal that really has none.", "With a U, an order of the d orbitals can distort a crystal far more than it really does."], "caution": "Some of these results are doubtful; see the notes after them.", "values": {"curie_temperature_K": null}, "structure": {"cell": {"a": 8.721, "c": 8.586}, "sites": [["Rb", "8f", 0.25, 0.25, 0.25], ["Cu", "2a", 0, 0, 0], ["Cd", "2b", 0, 0, 0.5], ["Cd", "4c", 0, 0.5, 0], ["F", "4d", 0, 0.5, 0.25], ["F", "4e", 0, 0, 0.2255], ["F", "8i", 0.2426, 0, 0], ["F", "8j", 0.2527, 0.5, 0]], "relaxed_in": "r²SCAN+U (U = 3 eV on Cu)", "starting_structure": "a calculated one from the Alexandria database"}, "ground_state": {"method": "r²SCAN+U", "program": "dft", "energy_above_hull_meV_per_atom": 13, "magnetic_order": "ferromagnetic", "kind_of_order_is_decided_in_this_method": false}, "notes_on_the_results": {"notes": ["Without a U, this fit gave KCuF₃ five times its measured temperature, so with spins on Cu none of the figures below is given as a value.", "They are fitted to E = −Σ J e·e over pairs of unit vectors, so a positive J favours parallel spins. There are 3 couplings, out to 8.7 Å, which take in those of longer bonds. They have as many terms as there are energies, so nothing tests the fit. The spins are Cu 1.0 μB, by the orders' net moments. One of the orders lies 0.09 meV per spin below the calculated order.", "The chief couplings in meV, each with the first atom's number of such neighbours: Cu–Cu 0.00 (8 at 7.51 Å), −0.03 (2 at 8.59 Å), 0.00 (4 at 8.72 Å).", "All of one atom's couplings add up to: Cu −0.11 meV.", "Cooled in UppASD, the model ends in a spiral or canted state, 0.10 meV per spin below this order. In that state the Cu–Cu pairs at 8.59 Å that are parallel in this order have a mean cosine of −1.00, and the Cu–Cu pairs at 8.72 Å that are parallel in this order have a mean cosine of −1.00.", "In a classical Monte Carlo (UppASD) the cooled state orders at 0.19 K, against 0.34 K in mean field. That state isn't the collinear order that was calculated. The order's stiffness depends on distant couplings, which stand in for all longer ones, so the Monte Carlo's figure is rough. The Curie–Weiss temperature is −0.43 K for these classical spins.", "The remaining notes are on the crystal's structure and ground state.", "The crystal's relaxation began in space group Im-3m with 20 atoms in the primitive cell, and didn't keep that symmetry.", "The magnetic order is undecided, since the lowest states are too close to rank with confidence. The spins lie 7.5 Å or more apart and hardly couple, so they would be paramagnetic at all but the lowest temperatures.", "The gap depends on the order: in r²SCAN+U and on the same k-points, another state, with opposed spins and no net moment, has a gap that is 0.11 eV wider."]}, "run_times": {"this_property": ["r²SCAN+U single point, 6 runs (40 atoms, spin-polarised): from 15 s to 37 s (both of those: 18 k-points) on 16 vCPUs (Intel Xeon), summing to 2.5 min.", "UppASD, classical Heisenberg Monte Carlo temperature scan with the model's ground state (1 spin and 7 couplings per cell, supercells of some thousands of spins): 30 s on 16 vCPUs (AMD EPYC).", "Together these used 47 vCPU-minutes."]}}